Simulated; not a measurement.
{"formula": "ZnTe", "space_group": "F-43m", "property": "the elastic constants, and the bulk, shear and Young's moduli", "method": {"name": "small strains, starting from the crystal as relaxed in vdW-DF-cx", "program": "VASP 6.6.1", "run_in": "vdW-DF-cx", "as_run": ["VASP strained the relaxed crystal, in vdW-DF-cx."], "in_general": "The cell is strained slightly along each independent direction, its atoms are relaxed, and the elastic constants are read from the stresses, in the ground state's own method and magnetic order. The moduli are Hill's means for a dense polycrystal at 0 K. They say how a perfect crystal gives at first, and nothing of when it yields or breaks. Our DFT code, VASP or ABINIT gives the forces and stresses, and our own scripts fit the constants to them. Outside our DFT code they also relax the atoms, and they correct VASP's stress for its cutoff."}, "notes": ["VASP strained the relaxed crystal, in vdW-DF-cx."], "structure": {"cell": {"a": 6.096}, "sites": [["Zn", "4a", 0, 0, 0], ["Te", "4c", 0.25, 0.25, 0.25]], "relaxed_in": "vdW-DF-cx", "starting_structure": "a measured one from the Crystallography Open Database"}, "values": {"bulk_modulus_in_GPa": 48, "shear_modulus_in_GPa": 23, "Young's_modulus_in_GPa": 59}, "notes_on_the_results": {"notes": ["Elastic constants in GPa (atoms relaxed under strains of about 1%): C₁₁ = 67.8, C₁₂ = 38.7, C₄₄ = 30.9.", "A polycrystal, by Hill's mean: bulk modulus 48.4 GPa, shear modulus 22.9 GPa, Young's modulus 59.2 GPa, Poisson's ratio 0.30."]}, "run_times": {"this_calculation": ["The learned potential PET-OMat, finite-difference Hessian to precondition DFT's relaxation, 2 runs (2 atoms): 7 s each on 4 vCPUs (AMD EPYC).", "VASP, vdW-DF-cx relaxation in a fixed cell for the elastic constants, 2 runs (2 atoms, 7×7×7 k-mesh, 2 steps): 33 to 42 s each on 16 vCPUs (AMD EPYC).", "Together these used 21 vCPU-minutes."]}}